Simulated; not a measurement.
{"formula": "Co4Ni7Pt", "space_group": "P-1", "property": "magnetic ground state among collinear orders", "method": {"name": "r²SCAN", "program": "dft", "known_error": "On metals of V to Ni other than oxides and halides in our tests, it told rightly whether a magnet has a net moment or is an antiferromagnet in 82 of 96, made strong magnets' net moments 14% too large on average, and gave moments to 13 of 22 that have no magnetic order. Its competing phases and elements may have used any of our builds. Put on one zero, their energies agreed within 0.13 meV per atom in nine of ten, but about one magnetic run in fifty ended in another state."}, "notes": ["The moments are spins alone, and a site's is that within a sphere whose radius is about 0.4 of its atom's shortest bond.", "A label such as Co1 counts that element's sites, in the structure's order.", "The values with spin–orbit coupling rest on a further run, with no atom moved and the spins started along c. All the others leave it out.", "Moments that are too large can reverse the polarisation's sign, as they do in iron.", "r²SCAN puts the magnetic metals Cr, Fe and Co too low in energy beside many of their compounds, so one that has been made can seem unstable, most of all where that element is among its competing phases.", "In our tests r²SCAN made most magnetic metals' net moments too large, a few by over half. A weak moment can be several times too large, and even a large one may not be real."], "caution": "Some of these results are doubtful; see the notes after them.", "values": {"magnetic_order": "ferromagnetic", "kind_of_order_is_decided_in_this_method": true, "net_moment_μB_per_formula_unit": 13.01, "magnetisation_T": 1.14, "site_moments_μB": {"Co1": 2.03, "Co2": 2.05, "Ni1": 0.75, "Ni2": 0.8, "Ni3": 0.8, "Ni4": 0.8, "Pt": 0.34}, "spin_polarisation_at_fermi_level_percent": -65, "with_spin_orbit": {"sizes_of_spin_moments_μB": {"Co": 2.03, "Ni": 0.78, "Pt": 0.34}, "net_spin_moment_μB_per_formula_unit": 12.88}, "without_it_on_the_same_k_points": {"sizes_of_spin_moments_μB": {"Co": 2.03, "Ni": 0.78, "Pt": 0.34}, "net_spin_moment_μB_per_formula_unit": 12.91}, "list_of_orders": [{"order": "parallel spins", "energy_meV_per_magnetic_atom": 0}, {"order": "spins opposed in none of the Co1–Co1 pairs at 2.41 Å, none of the Ni2–Ni2 pairs at 2.41 Å, none of the Ni4–Ni4 pairs at 2.43 Å, half of the Co2–Ni3 pairs at 2.44 Å and all of the Co2–Co2 pairs at 2.44 Å", "energy_meV_per_magnetic_atom": 82}, {"order": "spins opposed in all of the Co1–Co1 pairs at 2.41 Å, none of the Ni2–Ni2 pairs at 2.41 Å, none of the Ni4–Ni4 pairs at 2.43 Å, none of the Co2–Ni3 pairs at 2.44 Å and none of the Co2–Co2 pairs at 2.44 Å (0.4 to 0.7 μB on Ni)", "energy_meV_per_magnetic_atom": 83}]}, "structure": {"cell": {"a": 4.284, "b": 5.062, "c": 6.554, "alpha": 78.9, "beta": 72.56, "gamma": 89.89}, "sites": [["Co", "2i", 0.0028, 0.6683, 0.3423], ["Co", "2i", 0.5002, 0.0841, 0.6624], ["Ni", "1a", 0, 0, 0], ["Ni", "2i", 0.0003, 0.8396, 0.6622], ["Ni", "2i", 0.4963, 0.4145, 0.3391], ["Ni", "2i", 0.4982, 0.76, 1], ["Pt", "1c", 0, 0.5, 0]], "relaxed_in": "r²SCAN", "starting_structure": "a calculated one from the Alexandria database"}, "ground_state": {"method": "r²SCAN", "program": "dft", "energy_above_hull_meV_per_atom": 23}, "notes_on_the_results": {"notes": ["By their coarse meshes of k-points, the list's energies can be several meV off.", "The polarisation is averaged over about 0.1 eV, and is negative since it favours the minority spin.", "This is the lowest state found from 51 collinear starts. The list's distances and energies, per Co or Ni atom, are from rougher runs with fewer k-points, on the structure relaxed from parallel spins. With the two compared states relaxed and with the full k-points, the best other state (spins opposed in all of the Co1–Co1 pairs at 2.41 Å, none of Ni2–Ni2 at 2.41 Å, none of Ni4–Ni4 at 2.43 Å, none of Co2–Ni3 at 2.44 Å and none of Co2–Co2 at 2.44 Å) lies 76 meV per Co or Ni atom higher. The list leaves out further states, from +92 up."]}}